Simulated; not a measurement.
{"material": "amorphous SiO₂/largely crystalline HfO₂ with an oxide layer of 75% Sn and 25% Nb", "family": "dipole layers between amorphous silica and largely crystalline hafnia", "design": {"dopant": "Sn", "codopant": "Nb", "share": 25}, "added_cations_1e14_per_cm2": {"Nb": 1.81, "Sn": 5.44}, "method": "Learned potentials made this structure. NEP89 quenched the two films, and PET-MAD relaxed them, and then, with every mass set to 25 u, melted the middle of the stack at 5000 K, held it at 3200 K for 4.5 ps, cooled it to 1400 K in 9 ps and then to 100 K, and relaxed it. r²SCAN at 500 eV (PAW, Γ point, dipole correction) then relaxed it for up to 12 steps, towards 0.12 eV/Å. Atoms tagged 0 stayed where the potentials put them, and those tagged 2 moved as one body. The undoped stacks' and crystalline oxides' values were calculated beforehand in the DFT code, with the same PAW files. A threshold shift is the vacuum step of a blank, which is the same stack with a layer of HfO₂, less this stack's.", "check_against_measurements": "This method missed its check: for six elements, differences between mean shifts were 0.32 V off, where 0.25 was allowed and predicting no change gives 0.44. That supports a large change's direction, and not its size. The other quantities are unchecked. No measured shift was compared for Nb. No measured shift was compared for Sn.", "limits": "There is no silicon channel, gate metal or fixed charge, and the layer was put at the interface by hand. The potentials have no explicit long-range electrostatics. PET-MAD's energies favour large dipoles more than r²SCAN's do, so it probably exaggerates differences between layers. The slab's free faces can set its gap. The melt's height is fixed by an assumed volume for each oxide, which the added thickness mostly repeats.", "note": "This is one small glass. Its step scatters from glass to glass by 0.6 to 1.2 V, depending on the layer, so only the mean of many is a prediction. A state's shares are as the DFT code divides it among the atoms, and another division would give other shares.", "zero_of_the_shifts": "The blank only adds HfO₂ to HfO₂, which should shift nothing, yet its vacuum step lies 0.26 ± 0.05 V from that of the stack with no layer, for an unknown cause. So the zero of these shifts is unsure by about that much, and those from the blank were mostly more negative than the measured ones. This layer's mean shift is negative from the blank and positive from the stack with no layer, so the calculation doesn't show which way it moves a threshold.", "threshold_shift_of_all_cells_V": {"mean": -0.129, "standard_error": 0.076, "cells": 112, "mean_from_the_stack_with_no_layer": 0.129}, "r2SCAN": {"vacuum_step_hafnia_less_silica_eV": -1.559, "slab_gap_eV": 2.407, "highest_filled_state_shares": {"O": 0.63, "Si": 0.01, "Hf": 0.0, "Sn": 0.36, "Nb": 0.01}, "lowest_empty_state_shares": {"O": 0.31, "Si": 0.0, "Hf": 0.05, "Sn": 0.0, "Nb": 0.64}, "threshold_shift_V": 0.137, "largest_force_left_eV_per_angstrom": 0.077, "dopants": {"Nb": {"effective_coordination_number": 5.35, "oxygen_bond_angstrom": 1.949, "share_of_its_oxygens_on_Si": 0.09, "share_of_its_oxygens_on_Hf": 0.73}, "Sn": {"effective_coordination_number": 4.68, "oxygen_bond_angstrom": 2.069, "share_of_its_oxygens_on_Si": 0.3, "share_of_its_oxygens_on_Hf": 0.45}}, "Si_O_Si_bridges": 43, "oxygens_on_one_Si": 10, "O_O_bonds": 1}, "structure_from_the_learned_potentials": {"cell_angstrom": [10.5, 10.5, 29.0], "elements": "O O Si O O O O O O Si Si O Si Si Si O O O Si O O O Si O O O Si Si O O Si O O O Si O Si O O Si O O O O O Si O Si O Si Si O O Si Si Si O O O O O Si O O O O Si Si O O O O Hf Hf O Hf O O Hf O Hf O O Hf Hf O Hf O Hf O O O O O O Hf O O O O O Hf O Hf O O Hf Hf O O Hf O O O O O O O O O Hf O O O O Hf O O Hf Hf Hf O O Hf O Hf Hf O O O O O Hf O O O O O Sn O O O Sn Sn O O Sn O O O O Sn O Nb Nb O O Sn O", "tags": "1000010001111101010001000001111010010001110111011001110010010001001010101112121211112221212222111111221111212121222121221211221211112222222211221111111111111111111111111", "positions_angstrom": [[5.446, 4.129, 10.056], [2.27, 1.735, 8.201], [4.449, 5.534, 6.003], [8.019, 7.15, 5.011], [8.524, 3.012, 6.235], [10.259, 5.436, 10.219], [5.318, 6.712, 5.263], [0.569, 9.319, 8.451], [6.514, 10.289, 7.501], [3.139, 0.877, 9.305], [2.689, 7.992, 11.836], [5.891, 8.44, 9.538], [1.894, 2.915, 14.093], [3.226, 0.184, 13.349], [6.81, 8.898, 8.319], [3.166, 3.092, 20.26], [5.598, 1.404, 5.638], [8.332, 9.062, 8.934], [6.651, 0.181, 5.903], [6.735, 7.722, 7.209], [9.37, 0.597, 7.654], [4.348, 1.032, 12.479], [8.494, 4.187, 7.348], [1.124, 5.967, 8.126], [9.398, 8.479, 6.702], [2.342, 7.92, 6.98], [1.857, 1.486, 6.613], [9.665, 3.905, 9.985], [4.69, 0.902, 9.829], [4.21, 8.0, 11.381], [7.529, 3.131, 12.08], [7.057, 4.287, 8.048], [4.466, 3.312, 10.777], [2.818, 5.676, 5.909], [5.484, 4.293, 8.393], [8.586, 2.657, 13.194], [4.62, 2.615, 6.136], [8.17, 0.663, 5.466], [8.886, 5.684, 6.932], [5.803, 8.11, 11.124], [2.466, 9.557, 12.358], [9.521, 8.379, 12.658], [1.88, 10.378, 6.381], [6.338, 6.628, 11.547], [0.185, 2.811, 10.559], [1.293, 5.843, 9.766], [4.791, 5.529, 7.599], [1.727, 3.086, 10.952], [6.617, 9.24, 11.933], [1.972, 9.331, 7.615], [1.638, 6.504, 6.66], [8.293, 3.798, 10.802], [2.209, 1.318, 13.953], [6.24, 5.791, 12.942], [9.27, 1.555, 6.331], [6.573, 7.714, 5.589], [1.798, 7.21, 10.584], [0.367, 1.914, 6.054], [4.869, 4.063, 5.404], [6.621, 1.899, 11.505], [4.868, 2.918, 7.737], [9.285, 6.987, 6.049], [3.149, 9.836, 8.607], [6.52, 4.225, 12.711], [9.59, 3.572, 8.376], [6.321, 9.27, 5.116], [5.047, 1.743, 11.192], [9.541, 9.507, 7.958], [2.448, 1.646, 10.622], [3.066, 2.214, 5.816], [2.151, 4.493, 10.154], [0.346, 6.641, 5.658], [4.975, 4.217, 19.836], [8.553, 4.317, 19.802], [6.731, 6.636, 16.679], [3.141, 0.714, 22.452], [6.499, 0.454, 20.229], [8.39, 9.806, 21.973], [8.399, 9.789, 19.853], [6.639, 7.401, 23.986], [10.298, 1.742, 18.496], [9.649, 3.641, 17.818], [10.308, 5.692, 20.272], [6.424, 1.57, 18.033], [10.14, 5.962, 22.463], [3.136, 4.588, 23.937], [8.394, 3.297, 23.56], [3.636, 7.196, 16.188], [4.892, 8.549, 23.557], [1.404, 8.137, 18.306], [1.392, 7.078, 22.171], [4.889, 1.832, 22.166], [4.891, 7.08, 22.168], [3.138, 9.838, 23.92], [8.877, 8.796, 18.058], [6.473, 6.842, 18.722], [10.108, 8.447, 20.184], [10.196, 0.449, 20.259], [4.884, 6.009, 13.759], [8.743, 8.25, 15.284], [10.139, 7.4, 23.986], [3.141, 5.961, 22.463], [6.868, 3.24, 19.397], [1.416, 4.333, 19.843], [1.658, 2.91, 18.253], [6.517, 10.122, 16.962], [6.64, 5.964, 22.46], [4.927, 9.582, 19.801], [10.144, 2.147, 23.98], [4.875, 8.222, 18.142], [8.391, 8.552, 23.558], [8.335, 6.028, 18.754], [8.396, 4.556, 21.98], [1.395, 1.832, 22.161], [1.386, 9.803, 21.973], [6.517, 5.596, 20.382], [6.643, 9.844, 23.929], [3.2, 8.413, 20.009], [4.896, 9.804, 21.974], [10.145, 4.59, 23.937], [1.382, 9.509, 19.874], [3.141, 2.144, 23.986], [4.824, 5.644, 18.45], [1.169, 5.858, 15.102], [4.886, 4.554, 21.981], [4.89, 3.297, 23.561], [3.165, 0.455, 20.365], [6.641, 4.59, 23.931], [3.138, 6.995, 18.456], [4.965, 8.929, 15.954], [10.171, 7.083, 18.661], [3.02, 5.696, 20.214], [8.389, 7.08, 22.169], [10.142, 0.712, 22.453], [6.64, 2.15, 23.982], [1.391, 8.547, 23.558], [6.64, 0.715, 22.454], [3.143, 7.398, 23.989], [10.14, 9.842, 23.928], [8.392, 1.831, 22.166], [6.725, 8.443, 19.923], [1.364, 5.566, 18.121], [1.393, 3.296, 23.559], [1.391, 4.552, 21.978], [1.52, 0.481, 18.437], [4.503, 0.403, 18.242], [3.015, 3.875, 14.782], [9.777, 1.077, 16.495], [3.124, 5.925, 14.659], [2.268, 7.042, 13.095], [8.354, 0.916, 18.573], [8.235, 0.256, 14.553], [10.423, 6.588, 12.985], [7.854, 9.044, 13.475], [3.847, 9.954, 14.668], [4.652, 2.82, 18.276], [0.258, 4.66, 16.414], [10.187, 3.097, 20.146], [0.498, 3.059, 15.028], [7.551, 6.36, 13.793], [6.239, 8.578, 14.633], [8.47, 9.956, 16.432], [9.774, 6.484, 16.724], [8.176, 6.375, 15.619], [3.117, 1.734, 18.867], [1.748, 3.427, 12.538], [8.817, 4.52, 15.423], [8.764, 2.341, 15.132], [7.177, 2.289, 16.394]]}, "structure_after_r2SCAN": {"cell_angstrom": [10.5, 10.5, 29.0], "elements": "O O Si O O O O O O Si Si O Si Si Si O O O Si O O O Si O O O Si Si O O Si O O O Si O Si O O Si O O O O O Si O Si O Si Si O O Si Si Si O O O O O Si O O O O Si Si O O O O Hf Hf O Hf O O Hf O Hf O O Hf Hf O Hf O Hf O O O O O O Hf O O O O O Hf O Hf O O Hf Hf O O Hf O O O O O O O O O Hf O O O O Hf O O Hf Hf Hf O O Hf O Hf Hf O O O O O Hf O O O O O Sn O O O Sn Sn O O Sn O O O O Sn O Nb Nb O O Sn O", "tags": "1000010001111101010001000001111010010001110111011001110010010001001010101112121211112221212222111111221111212121222121221211221211112222222211221111111111111111111111111", "positions_angstrom": [[5.407, 4.138, 10.055], [2.27, 1.735, 8.201], [4.449, 5.534, 6.003], [8.019, 7.15, 5.011], [8.524, 3.012, 6.235], [10.318, 5.405, 10.229], [5.318, 6.712, 5.263], [0.569, 9.319, 8.451], [6.514, 10.289, 7.501], [3.158, 0.86, 9.265], [2.717, 7.911, 11.727], [5.802, 8.4, 9.437], [2.01, 2.749, 13.954], [3.335, 0.055, 13.185], [6.81, 8.898, 8.319], [3.252, 2.719, 19.865], [5.598, 1.404, 5.638], [8.326, 9.057, 8.937], [6.651, 0.181, 5.903], [6.735, 7.722, 7.209], [9.37, 0.597, 7.654], [4.473, 0.909, 12.353], [8.494, 4.187, 7.348], [1.124, 5.967, 8.126], [9.398, 8.479, 6.702], [2.342, 7.92, 6.98], [1.857, 1.486, 6.613], [9.718, 3.883, 9.966], [4.727, 0.87, 9.698], [4.242, 7.818, 11.333], [7.582, 2.987, 11.918], [7.057, 4.287, 8.048], [4.48, 3.222, 10.734], [2.818, 5.676, 5.909], [5.484, 4.293, 8.393], [8.665, 2.436, 12.957], [4.62, 2.615, 6.136], [8.17, 0.663, 5.466], [8.886, 5.684, 6.932], [5.801, 7.957, 10.985], [2.536, 9.482, 12.188], [9.583, 8.267, 12.318], [1.88, 10.378, 6.381], [6.37, 6.455, 11.291], [0.244, 2.794, 10.534], [1.335, 5.802, 9.727], [4.791, 5.529, 7.599], [1.802, 3.052, 10.88], [6.635, 9.09, 11.752], [1.972, 9.331, 7.615], [1.638, 6.504, 6.66], [8.323, 3.793, 10.727], [2.311, 1.169, 13.779], [6.252, 5.595, 12.674], [9.27, 1.555, 6.331], [6.573, 7.714, 5.589], [1.824, 7.184, 10.487], [0.367, 1.914, 6.054], [4.869, 4.063, 5.404], [6.706, 1.786, 11.259], [4.868, 2.918, 7.737], [9.285, 6.987, 6.049], [3.149, 9.836, 8.607], [6.526, 4.011, 12.587], [9.59, 3.572, 8.376], [6.321, 9.27, 5.116], [5.119, 1.657, 11.064], [9.541, 9.507, 7.958], [2.494, 1.59, 10.598], [3.066, 2.214, 5.816], [2.207, 4.457, 10.077], [0.346, 6.641, 5.658], [5.053, 3.869, 19.434], [8.653, 3.956, 19.394], [6.804, 6.34, 16.321], [3.241, 0.338, 22.046], [6.579, 0.113, 19.815], [8.491, 9.43, 21.568], [8.493, 9.442, 19.462], [6.74, 7.025, 23.581], [10.414, 1.393, 18.135], [9.725, 3.333, 17.487], [10.404, 5.328, 19.882], [6.512, 1.238, 17.688], [10.241, 5.586, 22.058], [3.237, 4.212, 23.531], [8.494, 2.921, 23.154], [3.682, 6.95, 15.912], [4.992, 8.173, 23.152], [1.488, 7.787, 17.942], [1.492, 6.702, 21.765], [4.99, 1.456, 21.761], [4.991, 6.704, 21.763], [3.239, 9.462, 23.514], [9.012, 8.481, 17.691], [6.567, 6.488, 18.356], [10.197, 8.098, 19.829], [10.312, 0.092, 19.857], [4.884, 5.833, 13.46], [8.857, 7.98, 14.951], [10.239, 7.024, 23.58], [3.241, 5.585, 22.058], [6.954, 2.887, 19.036], [1.509, 3.97, 19.46], [1.745, 2.563, 17.867], [6.661, 9.798, 16.684], [6.74, 5.588, 22.055], [5.028, 9.233, 19.408], [10.245, 1.771, 23.574], [5.0, 7.873, 17.801], [8.491, 8.176, 23.152], [8.429, 5.693, 18.385], [8.496, 4.18, 21.575], [1.495, 1.456, 21.756], [1.486, 9.428, 21.567], [6.601, 5.229, 19.984], [6.743, 9.468, 23.524], [3.299, 8.066, 19.618], [4.996, 9.429, 21.568], [10.246, 4.214, 23.532], [1.477, 9.156, 19.476], [3.241, 1.768, 23.581], [4.914, 5.292, 18.05], [1.23, 5.561, 14.786], [4.986, 4.178, 21.575], [4.99, 2.921, 23.156], [3.274, 0.103, 19.952], [6.741, 4.215, 23.526], [3.234, 6.656, 18.075], [5.056, 8.696, 15.706], [10.258, 6.754, 18.311], [3.13, 5.321, 19.822], [8.49, 6.705, 21.763], [10.243, 0.337, 22.048], [6.741, 1.774, 23.577], [1.491, 8.172, 23.152], [6.741, 0.339, 22.049], [3.243, 7.022, 23.584], [10.24, 9.466, 23.523], [8.492, 1.456, 21.761], [6.845, 8.096, 19.541], [1.463, 5.222, 17.75], [1.494, 2.92, 23.154], [1.491, 4.176, 21.572], [1.624, 0.124, 18.035], [4.566, 0.022, 17.803], [3.123, 3.664, 14.709], [9.91, 0.764, 16.148], [3.166, 5.698, 14.404], [2.262, 6.965, 12.972], [8.466, 0.591, 18.214], [8.296, 0.017, 14.269], [10.479, 6.511, 12.79], [7.924, 8.822, 13.205], [3.946, 9.792, 14.482], [4.75, 2.461, 17.897], [0.323, 4.398, 16.106], [10.29, 2.733, 19.779], [0.576, 2.801, 14.813], [7.592, 6.157, 13.476], [6.31, 8.336, 14.376], [8.597, 9.667, 16.105], [9.866, 6.209, 16.375], [8.251, 6.089, 15.274], [3.206, 1.378, 18.458], [1.894, 3.395, 12.456], [8.86, 4.244, 15.13], [8.861, 2.066, 14.865], [7.271, 1.997, 16.079]]}, "run_times": ["melt and quench of 2 cells with the learned potential PET-MAD, 64 runs (169 atoms): 3,264 to 5,570 s each on 4 vCPUs (AMD EPYC, Intel Xeon).", "r²SCAN relaxation, 126 runs (169 atoms): 157 to 1,310 s each on 16 vCPUs (AMD EPYC, Intel Xeon).", "HSE06 single point, 3 runs (169 atoms): 434 to 859 s each on 16 vCPUs (AMD EPYC, Intel Xeon)."]}